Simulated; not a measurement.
{"formula": "YPd15Bi4", "space_group": "P4/mmm", "property": "orbital make-up of the electronic states", "method": {"name": "r²SCAN, with Löwdin's projections of the states", "program": "our DFT code", "known_error": "In our tests on 61 crystals, our DFT code and VASP agreed within 0.05 eV on a centre and 1 point on a share nine times in ten, but another choice of orbitals often changes a share by 10 to 60% of itself, and typically moves a centre by 0.1 eV, or by 0.3 for an early metal's d and 0.7 for a metal's p."}, "notes": ["Our DFT code projects the states on free atoms' orbitals, made orthogonal by Löwdin's method, and our own script averages over energy, so counts and shares are approximate.", "A shell's centre is the mean energy of the middle 80% of its filled states, over all its element's atoms, and its marks are the means around their 10% and 90% points. Its count includes its share of the bonds, so a formally empty shell has one too.", "Energies are from the Fermi level, and states are counted down to −12 eV, or −17 for Y 4d, Bi 6s and Bi 6p. A shell may have gaps between its marks, so its centre is a mean and needn't be a level. Weight in a distant band can pull a mark far out, and the centre too.", "Densities of states are of both spins, and are converged to about 5%, except beside narrow peaks and in dips. Those at the Fermi level are averaged over about 0.1 eV, so beside a steep edge they take in its tail.", "The rest of the states lies in shells that aren't named, such as most elements' outer s, or in no orbital, as between the atoms. Most metals' empty p shells aren't projected on, so their neighbours' counts and shares take in part of that weight.", "The d shell of Y is wide enough to take in part of the neighbours' states, so its weight in the filled states and at the Fermi level can be too high.", "These states are calculated without spin–orbit coupling, which would split Bi 6p."], "structure": {"cell": {"a": 4.111, "c": 20.377}, "sites": [["Y", "1a", 0, 0, 0], ["Pd", "1c", 0.5, 0.5, 0], ["Pd", "2e", 0, 0.5, 0.5], ["Pd", "2h", 0.5, 0.5, 0.2021], ["Pd", "2h", 0.5, 0.5, 0.4], ["Pd", "4i", 0, 0.5, 0.1002], ["Pd", "4i", 0, 0.5, 0.2999], ["Bi", "2g", 0, 0, 0.1986], ["Bi", "2g", 0, 0, 0.3996]], "relaxed_in": "r²SCAN", "starting_structure": "a calculated one from the Alexandria database"}, "values": {"filled_shells": {"Y 4d": {"electrons_per_atom": 1.9, "centre_eV": -3.09, "lower_mark_eV": -4.8, "upper_mark_eV": -1.2}, "Pd 4d": {"electrons_per_atom": 9.3, "centre_eV": -2.92, "lower_mark_eV": -4.7, "upper_mark_eV": -1.4}, "Bi 6s": {"electrons_per_atom": 1.7, "centre_eV": -11.54, "lower_mark_eV": -12.7, "upper_mark_eV": -3.0}, "Bi 6p": {"electrons_per_atom": 3.0, "centre_eV": -4.72, "lower_mark_eV": -6.3, "upper_mark_eV": -1.2}}, "states_at_the_fermi_level_per_eV_per_atom": 0.59, "mean_states_per_eV_per_atom_in_ranges_from_the_fermi_level": {"−1.5 to 0 eV": 0.61, "−0.3 to 0 eV": 0.34, "0 to 0.3 eV": 0.72, "0 to 1.5 eV": 0.44}, "shares_at_the_fermi_level_percent": {"Pd 4d": 53, "Bi 6p": 29, "Y 4d": 2, "Bi 6s": 2, "the rest": 14}, "states_at_the_fermi_level_per_eV_per_atom_of_its_element": {"Y 4d": 0.25, "Pd 4d": 0.42, "Bi 6s": 0.047, "Bi 6p": 0.85}}, "ground_state": {"method": "r²SCAN", "program": "our DFT code", "energy_above_hull_meV_per_atom": 19, "magnetic_order": "none"}, "notes_on_the_results": {"notes": ["Within 1.5 eV of the Fermi level the density of states, per eV and atom and averaged over about 0.1 eV, is highest (1.27) at the lower end of that range. Within 1.5 eV of the Fermi level it is lowest (0.22) at −0.30 eV."]}, "run_times": {"this_property": ["Our DFT code, r²SCAN single point with density of states (20 atoms, 243 k-points, 1,024-point k-mesh for the density of states): 99 s on 16 vCPUs (Intel Xeon)."]}}